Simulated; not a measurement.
{"formula": "CuAu3", "space_group": "I4/mmm", "property": "optical response and colour of a metal", "method": {"name": "r²SCAN", "program": "dft", "known_error": "In our tests on 21 metals, its reflectance near 633 nm missed the measured one by 4 percentage points in the median, but by 19 to 28 in copper, TiN and AuAl₂, and in an earlier test by 38 in VN."}, "notes": ["The spectrum is that of independent particles, without local fields or spin–orbit coupling. The free electrons' damping isn't calculated, but taken as 0.1 eV. The transitions between bands are smeared by 0.1 eV, and their lifetimes, which would smooth peaks and dips, are left out.", "A reflectance is a flat surface's at normal incidence, and the colour is that of its mirror reflection in daylight. They and ε are means over polarisations. The film is free-standing and has that mean ε, and the sunlight is AM1.5G. The sphere is far smaller than the wavelength, and a value for a range is a mean over photon energy.", "r²SCAN puts the filled d bands of Cu and Au too high, so any transitions from them begin too low, in a true metal by some tenths of an eV.", "The lowest plasmon is taken as the first energy at which ε₁ rises through zero with an ε₂ under 2, or under 5 if that zero is sharp."], "caution": "The crystal's structure or ground state is in some doubt; see the notes after the results.", "values": {"unscreened_plasma_energy_of_free_electrons_eV": 8.0, "least_unscreened_plasma_energy_over_polarisations_eV": 7.68, "polarisation_of_plasmon_and_onset": "along c", "lowest_plasmon_eV": null, "interband_onset_eV": null, "reflectance_percent": {"450 nm": 46, "550 nm": 60, "633 nm": 71, "650 nm": 75}, "permittivity_at_633_nm": {"ε1": -8.8, "ε2": 6.3}, "interband_ε2": {"0.5 eV": 106, "0.75 eV": 29, "1 eV": 9.5, "1.25 eV": 4.3, "1.5 eV": 2.2, "2 eV": 5.9, "3 eV": 7.9, "5 eV": 4.6}, "plasmonic_quality_−ε1/ε2_at_633_nm": 1.4, "colour_CIELAB": {"L*": 82, "a*": 4, "b*": 14, "C*": 14}, "sunlight_absorbed_by_an_opaque_piece_percent": 23, "daylight_through_a_10_nm_film_percent": 46, "width_of_hyperbolic_range_eV": 0.0, "absorption_of_a_small_sphere_in_water_um2_per_um3": {"400 to 700 nm": 30, "700 to 1350 nm": 1.2}, "mean_interband_ε2_from_800_to_2500_nm": 22}, "structure": {"cell": {"a": 3.994, "c": 8.1}, "sites": [["Cu", "2a", 0, 0, 0], ["Au", "2b", 0, 0, 0.5], ["Au", "4d", 0, 0.5, 0.25]], "relaxed_in": "r²SCAN", "starting_structure": "a calculated one from the Alexandria database"}, "ground_state": {"method": "r²SCAN", "program": "dft", "energy_above_hull_meV_per_atom": 17, "magnetic_order": "none"}, "notes_on_the_results": {"notes": ["The free electrons' plasma energy is 8.00 eV (7.7 across c and 8.6 along c). The plasmon is given for light polarised along c, where the crystal conducts best. That polarisation's ε₁ first rises through zero at 5.40 eV, but with an ε₂ of 4.5 that is too damped to count as a plasmon. With such a loss a zero counts only if its width is under a fifth of its energy, and this one's width is more than that energy. That polarisation has no plasmon up to 24 eV.", "Up to 8 eV, the mean ε₂ of the transitions between bands has local peaks of 114 at 0.4 eV and 8.2 at 3.4 eV. For light polarised along c, the ε₂ of the transitions between bands is already over 1 at 0.3 eV, the lowest energy that is looked at, so no onset is given.", "At 633 nm, depending on the polarisation, it reflects 70% across c and 73% along c, a contrast of 3 points.", "The absorption of a small sphere of it in water has no strong, clear peak between 0.5 and 5 eV, but rises to 84 μm² per μm³ by 5 eV. The sphere's plasmon needs ε₁ near −3.5 and a small ε₂.", "From 5.45 eV to 5.71 eV, ε₁ is negative for one polarisation and positive for another. But to count as hyperbolic it has to be larger in size than ε₂ in both, and no such range is 0.05 eV wide. Within that stretch it comes nearest at 5.62 eV, where ε is 0.11 + 4.4i across c and −0.11 + 4.4i along c.", "The remaining notes are on the crystal's structure and ground state.", "Another structure of this formula, one from Alexandria in space group P4/mmm, lies 14 meV per atom below the crystal."]}, "run_times": {"this_property": ["r²SCAN single point with independent-particle optics (4 atoms, 972 k-points, 486-point k-mesh for the optics, 61 bands, k·p interpolation between the k-points): 46 s on 4 vCPUs (Intel Xeon)."]}}